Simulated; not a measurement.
{"formula": "Pd6Ag5Bi", "space_group": "Cmmm", "property": "Bader charges", "method": {"name": "r²SCAN, with Bader's analysis of the density", "program": "our DFT code", "known_error": "In our tests on over 100 crystals, our DFT code's and VASP's mean charges of an element differed by 0.01 e in the median, and by about 0.3 e at most, in perchlorates, where our DFT code's match a calculation with all the electrons."}, "notes": ["A Bader charge is not an oxidation state: in a salt it's usually smaller, and in an alloy it also counts how the atoms share the space.", "Our own script averages the atoms' charges, and gives any maximum of the density on a bond between two like atoms of a non-metal or metalloid to those atoms.", "Electrons between the atoms, as in an electride, count as an atom's unless the density has a maximum there.", "The values leave out spin–orbit coupling."], "structure": {"cell": {"a": 4.268, "b": 12.724, "c": 7.35}, "sites": [["Pd", "4k", 0, 0, 0.2527], ["Pd", "8n", 0, 0.3349, 0.2471], ["Ag", "2b", 0.5, 0, 0], ["Ag", "4i", 0, 0.1671, 0], ["Ag", "4j", 0, 0.1757, 0.5], ["Bi", "2c", 0.5, 0, 0.5]], "relaxed_in": "r²SCAN", "starting_structure": "a calculated one from the Alexandria database"}, "values": {"mean_charges_e": {"Pd": -0.18, "Ag": 0.09, "Bi": 0.63}, "mean_basin_volumes_Å3": {"Pd": 16.8, "Ag": 16.0, "Bi": 18.8}}, "ground_state": {"method": "r²SCAN", "program": "our DFT code", "energy_above_hull_meV_per_atom": 13, "magnetic_order": "none"}, "notes_on_the_results": {"notes": ["The remaining notes are on the crystal's structure and ground state.", "Another structure of this formula, one from Alexandria in space group Immm, lies 6 meV per atom below the crystal."]}, "run_times": {"this_property": ["Our DFT code, r²SCAN single point with Bader charges (12 atoms, 432 k-points): 96 s on 4 vCPUs (Intel Xeon)."]}}